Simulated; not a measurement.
{"formula": "Ti2Co3Ni", "space_group": "R-3m", "property": "magnetic ground state among collinear orders", "method": {"name": "r²SCAN", "program": "dft", "known_error": "On metals of V to Ni other than oxides and halides in our tests, it told rightly whether a magnet has a net moment or is an antiferromagnet in 82 of 96, made strong magnets' net moments 14% too large on average, and gave moments to 13 of 22 that have no magnetic order. Its competing phases and elements may have used any of our builds. Put on one zero, their energies agreed within 0.13 meV per atom in nine of ten, but about one magnetic run in fifty ended in another state."}, "notes": ["The moments are spins alone, and a site's is that within a sphere whose radius is about 0.4 of its atom's shortest bond.", "Moments that are too large can reverse the polarisation's sign, as they do in iron.", "r²SCAN puts the magnetic metals Cr, Fe and Co too low in energy beside many of their compounds, so one that has been made can seem unstable, most of all where that element is among its competing phases.", "In our tests r²SCAN made most magnetic metals' net moments too large, a few by over half. A weak moment can be several times too large, and even a large one may not be real."], "caution": "Some of these results are doubtful; see the notes after them.", "structure": {"cell": {"a": 4.66, "c": 11.93}, "sites": [["Ti", "6c", 0, 0, 0.3791], ["Co", "9d", 0.5, 0, 0.5], ["Ni", "3a", 0, 0, 0]], "relaxed_in": "r²SCAN", "starting_structure": "a calculated one from the Alexandria database"}, "values": {"magnetic_order": "ferrimagnetic", "kind_of_order_is_decided_in_this_method": true, "net_moment_μB_per_formula_unit": 2.81, "magnetisation_T": 0.44, "site_moments_μB": {"Ti": -0.67, "Co": 1.6, "Ni": 0.07}, "spin_polarisation_at_fermi_level_percent": -34, "list_of_orders": [{"order": "the ground state's order (spins opposed in none of the Co–Co pairs at 2.33 Å, all of the Co–Ti pairs at 2.74 Å and all at 2.87 Å)", "energy_meV_per_magnetic_atom": 0}, {"order": "spins opposed in none of the Co–Co pairs at 2.33 Å, all of the Co–Ti pairs at 2.74 Å and none at 2.87 Å (0.2 μB on Ti)", "energy_meV_per_magnetic_atom": 57}, {"order": "spins opposed in 1/3 of the Co–Co pairs at 2.33 Å, 2/3 of the Co–Ti pairs at 2.74 Å and 2/3 at 2.87 Å (0.2 μB on only half of the Ti)", "energy_meV_per_magnetic_atom": 131}]}, "ground_state": {"method": "r²SCAN", "program": "dft", "energy_above_hull_meV_per_atom": 72}, "notes_on_the_results": {"notes": ["By their coarse meshes of k-points, the list's energies can be several meV off.", "The polarisation is averaged over about 0.1 eV, and is negative since it favours the minority spin.", "This is the lowest state found from 12 collinear starts. The list's distances and energies, per Co, are from rougher runs with fewer k-points, on the structure relaxed from parallel spins. Some spins of a parallel start turned over by themselves, so there is no relaxed parallel state to compare with. The list leaves out further states, from +178 up."]}}